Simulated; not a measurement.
{"formula": "VSe2", "space_group": "P-6m2", "property": "band gap", "method": {"name": "HSE06, without phonons or spin–orbit coupling", "program": "dft", "known_error": "In our tests on 44 magnetic insulators of 3d metals, HSE06 missed the measured gap, mostly an edge of absorption, by 0.7 eV on average, and was usually too wide."}, "notes": ["The least direct gap is taken within one spin.", "HSE06 can open a false gap in a magnetic chalcogenide, pnictide or intermetallic compound of V, Cr, Fe, Co or Ni that is really a metal, or make a real gap far too wide: in one of our tests three times the measured one.", "The remaining notes are on the crystal's structure and ground state.", "r²SCAN+rVV10 can choose the wrong magnetic order, or give one to a crystal that really has none."], "caution": "The crystal's structure or ground state is in some doubt; see the notes after the results.", "structure": {"cell": {"a": 3.337, "c": 25.548}, "sites": [["V", "1a", 0, 0, 0], ["V", "1d", "1/3", "2/3", 0.5], ["V", "2g", 0, 0, 0.2498], ["Se", "2g", 0, 0, 0.4381], ["Se", "2h", "1/3", "2/3", 0.0619], ["Se", "2i", "2/3", "1/3", 0.188], ["Se", "2i", "2/3", "1/3", 0.3118]], "relaxed_in": "r²SCAN+rVV10", "starting_structure": "a guess, made by putting other elements into another crystal's structure, and relaxing or resizing it with learned potentials"}, "values": {"band_gap_eV": 0.63, "gap_type": "indirect", "valence_top_at": "Γ", "conduction_bottom_at": "H", "least_direct_gap_eV": 0.83, "least_direct_gap_at": "K"}, "ground_state": {"method": "r²SCAN+rVV10", "program": "dft", "energy_above_hull_meV_per_atom": 6, "band_gap_eV": 0.27, "magnetic_order": "ferrimagnetic", "kind_of_order_is_decided_in_this_method": false}, "notes_on_the_results": {"notes": ["Both edges belong to the spin of the positive moments.", "The remaining notes are on the crystal's structure and ground state.", "The crystal's relaxation moved far from the starting structure.", "The magnetic order is undecided, since the lowest states are too close to rank with confidence. Its opposed V moments are equal, as in an antiferromagnet, and it counts as ferrimagnetic only because no symmetry relates their sites.", "Calculated moments can open a gap as narrow as this crystal's in one that is really a metal, as r²SCAN's do in TaSe₂, though a real gap may also be wider."]}, "run_times": {"this_property": ["HSE06 single point with band energies, 3 runs (12 atoms, 36 k-points, spin-polarised): from 63 s to 1.9 min (both of those: bands at 4 k-points) on 16 vCPUs (AMD EPYC), summing to 4.3 min.", "PBEsol+U single point, with its SCF unconverged (12 atoms, 25 k-points, spin-polarised): 65 s on 4 vCPUs (AMD EPYC).", "PBEsol+U single point (12 atoms, 25 k-points, spin-polarised): 2.0 min on 4 vCPUs (AMD EPYC).", "PBEsol+U search for the lowest filling of the orbitals (12 atoms, 25 k-points, spin-polarised, light settings): 5.0 min on 4 vCPUs (AMD EPYC).", "PBEsol+U single point (12 atoms, 25 k-points, spin-polarised): 13 s on 4 vCPUs (AMD EPYC).", "Together these used 1.7 vCPU-hours."]}}